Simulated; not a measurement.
{"formula": "C10H16Cu3N10Zn", "space_group": "P-1", "property": "orbital make-up of the electronic states", "method": {"name": "r²SCAN+rVV10, with Löwdin's projections of the states", "program": "our DFT code", "known_error": "In our tests on 61 crystals, our DFT code and VASP agreed within 0.05 eV on a centre and 1 point on a share nine times in ten, but another choice of orbitals often changes a share by 10 to 60% of itself, and typically moves a centre by 0.1 eV, or by 0.3 for an early metal's d and 0.7 for a metal's p."}, "notes": ["Our DFT code projects the states on free atoms' orbitals, made orthogonal by Löwdin's method, and our own script averages over energy, so counts and shares are approximate.", "A shell's centre is the mean energy of the middle 80% of its filled states, over all its element's atoms, and its marks are the means around their 10% and 90% points. Its count includes its share of the bonds, so a formally empty shell has one too.", "In our tests against measurement (in arXiv:1505.05245 and arXiv:2007.11150), r²SCAN put the d states of Zn and Cd 1.6 to 3.2 eV too high.", "Energies are from the valence-band top, and states are counted down to −12 eV, or −17 for Zn 3d. A shell may have gaps between its marks, so its centre is a mean and needn't be a level. Weight in a distant band can pull a mark far out, and the centre too.", "The shares of the highest filled and the lowest empty state are means over any states that are degenerate with them. Those within 0.3 eV can differ, since a flatter band nearby can outweigh that state.", "The rest of the states lies in shells that aren't named, such as most elements' outer s, or in no orbital, as between the atoms. Most metals' empty p shells aren't projected on, so their neighbours' counts and shares take in part of that weight.", "The remaining notes are on the crystal's structure and ground state.", "Without a U, the gap in r²SCAN+rVV10 of a compound with moments on an open d shell can be several times too narrow.", "r²SCAN+rVV10 can choose the wrong magnetic order, or give one to a crystal that really has none."], "caution": "Some of these results are doubtful; see the notes after them.", "values": {"filled_shells": {"Cu 3d": {"electrons_per_atom": 9.5, "centre_eV": -2.16, "lower_mark_eV": -4.8, "upper_mark_eV": -0.8}, "Zn 3d": {"electrons_per_atom": 9.9, "centre_eV": -6.34, "lower_mark_eV": -8.4, "upper_mark_eV": -4.0}, "C 2p": {"electrons_per_atom": 2.7, "centre_eV": -5.09, "lower_mark_eV": -8.4, "upper_mark_eV": -3.1}, "N 2p": {"electrons_per_atom": 3.9, "centre_eV": -5.26, "lower_mark_eV": -8.8, "upper_mark_eV": -2.4}, "H 1s": {"electrons_per_atom": 0.6, "centre_eV": -6.72, "lower_mark_eV": -10.5, "upper_mark_eV": -3.5}}, "shares_within_0.3_eV_of_the_valence_band_top_percent": {"N 2p": 51, "Cu 3d": 34, "H 1s": 3, "C 2p": 2, "the rest": 9}, "shares_within_0.3_eV_of_the_conduction_band_bottom_percent": {"Cu 3d": 54, "N 2p": 34, "H 1s": 2, "C 2p": 2, "the rest": 8}, "shares_of_the_highest_filled_state_percent": {"N 2p": 52, "Cu 3d": 34, "H 1s": 3, "C 2p": 2, "the rest": 9}, "shares_of_the_lowest_empty_state_percent": {"Cu 3d": 54, "N 2p": 34, "H 1s": 2, "C 2p": 2, "the rest": 8}, "other_spins_edge_below_the_valence_band_top_eV": 0.38, "other_spins_edge_above_the_conduction_band_bottom_eV": 1.27, "top_and_bottom_have_opposite_spins": true}, "structure": {"cell": {"a": 8.417, "b": 9.877, "c": 10.796, "alpha": 87.14, "beta": 84.4, "gamma": 67.2}, "sites": [["Cu", "1a", 0, 0, 0], ["Cu", "1b", 0, 0, 0.5], ["Cu", "2i", 0.3362, 0.3206, 0.1808], ["Cu", "2i", 0.4578, 0.8427, 0.6655], ["Zn", "2i", 0.2987, 0.4124, 0.7321], ["C", "2i", -0.003, 0.7186, 0.4605], ["C", "2i", 0.0875, 0.6938, 0.9802], ["C", "2i", 0.1002, 0.4214, 0.2423], ["C", "2i", 0.1851, 0.6985, 0.4416], ["C", "2i", 0.2171, 0.7081, 0.0612], ["C", "2i", 0.2213, 0.9397, 0.721], ["C", "2i", 0.3488, 0.3161, 0.0039], ["C", "2i", 0.3952, 0.0983, 0.2323], ["C", "2i", 0.442, 0.2279, 0.494], ["C", "2i", 0.4998, 0.3868, 0.2444], ["N", "2i", 0.048, 0.5181, 0.7321], ["N", "2i", 0.0704, 0.1706, 0.0087], ["N", "2i", 0.0932, 0.156, 0.4555], ["N", "2i", 0.0798, 0.9946, 0.7669], ["N", "2i", 0.1896, 0.842, 0.4013], ["N", "2i", 0.2365, 0.8477, 0.0275], ["N", "2i", 0.3469, 0.0061, 0.2116], ["N", "2i", 0.3388, 0.3232, 0.8967], ["N", "2i", 0.384, 0.286, 0.5888], ["N", "2i", 0.4189, 0.5471, 0.7309], ["H", "2i", -0.0179, 0.6191, 0.4975], ["H", "2i", 0.0619, 0.2531, 0.6277], ["H", "2i", 0.06, 0.596, 0.0053], ["H", "2i", 0.0717, 0.1874, 0.3652], ["H", "2i", 0.1396, 0.6852, 0.8831], ["H", "2i", 0.1444, 0.1591, 0.0808], ["H", "2i", 0.1457, 0.1742, 0.9299], ["H", "2i", 0.1681, 0.7126, 0.1592], ["H", "2i", 0.1528, 0.8696, 0.3132], ["H", "2i", 0.2236, 0.1201, 0.4587], ["H", "2i", 0.2465, 0.6678, 0.5292], ["H", "2i", 0.2566, 0.6122, 0.3744], ["H", "2i", 0.2927, 0.8801, 0.0941], ["H", "2i", 0.31, 0.8423, 0.4017], ["H", "2i", 0.3149, 0.8354, 0.9472], ["H", "2i", 0.3403, 0.6137, 0.0501]], "relaxed_in": "r²SCAN+rVV10", "starting_structure": "a measured one from the Crystallography Open Database"}, "ground_state": {"method": "r²SCAN+rVV10", "program": "our DFT code", "energy_above_hull_meV_per_atom": 186, "magnetic_order": "ferromagnetic", "kind_of_order_is_decided_in_this_method": false}, "notes_on_the_results": {"notes": ["What a shell has below the lowest energy that is counted, as in the 2s bands of N, O and F, is left out, so its count can be short. That limit may run through a band here, so the marks and centres of H 1s may depend on it.", "The remaining notes are on the crystal's structure and ground state.", "Its volume ends 6% smaller than in the measured structure from which it began.", "The magnetic order is undecided, since the lowest states are too close to rank with confidence."]}, "run_times": {"this_property": ["Our DFT code, r²SCAN+rVV10 single point with density of states (80 atoms, 36 k-points, 252-point k-mesh for the density of states, spin-polarised): 9.6 min on 16 vCPUs (AMD EPYC)."]}}